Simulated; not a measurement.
{"series": "dissociative adsorption, as the reaction changes (crystal: Ge; face: (001)-2×1; cover of the other sites: H; at the two atoms of one dimer (bare Ge and bare B))", "what_changes": "the reaction", "about": "These values are gathered from the members' own records, and the series may have further members that aren't given here. A pair of members is compared in the methods that have both. The methods disagree on it if two put it in opposite orders, each by more than any stated margin, and it's otherwise too close to tell if one is within that margin. Signs are counted likewise. A percentage is null where the mean size is within the margin. Agreement between methods doesn't show that they're right.", "quantities": [{"quantity": "the barrier from the lowest earlier minimum on the surface to the saddle, in eV", "methods_and_checks": [{"for": ["B₂H₆(g) → BH₃* + BH₃(g)", "Ge₂H₆(g) → GeH₃* + GeH₃*", "Si₂H₆(g) → SiH₃* + SiH₃*"], "about": "Plane-wave PAW DFT on slabs in the DFT code, with no zero-point terms. A learned potential proposed the structures, r²SCAN+rVV10 converged them, and any other method is a single point on those. This sort of step missed our check against measurements. Against 3 measured activation energies of hydrides' and HCl's sticking on Si(001) and Ge(001), with zero-point terms added and the lowest of our mechanisms for each, r²SCAN+rVV10 was off by 0.33 eV on average (98% of their mean size), and too low in each. On the same structures the error was 0.26 eV (77%) in HSE06-D3(BJ), 0.21 eV (62%) in rev-vdW-DF2, 0.19 eV (57%) in RPBE. An apparent activation energy of sticking is only a rough measure of the saddle's energy from the gas. RPBE has no dispersion term, so can put a state that dispersion binds, as it does a large adsorbed molecule, far too high. The methods' agreement is therefore also counted without it."}, {"for": ["SiHCl₃(g) → SiHCl₂* + Cl*", "SiH₂Cl₂(g) → SiH₂Cl* + Cl*"], "about": "Plane-wave PAW DFT on slabs in the DFT code, with no zero-point terms. A learned potential proposed the structures, r²SCAN+rVV10 converged them, and any other method is a single point on those. This sort of step missed our check against measurements. Against 3 measured activation energies of hydrides' and HCl's sticking on Si(001) and Ge(001), with zero-point terms added and the lowest of our mechanisms for each, r²SCAN+rVV10 was off by 0.33 eV on average (98% of their mean size), and too low in each. On the same structures the error was 0.26 eV (77%) in HSE06-D3(BJ), 0.21 eV (62%) in rev-vdW-DF2, 0.19 eV (57%) in RPBE. An apparent activation energy of sticking is only a rough measure of the saddle's energy from the gas. RPBE has no dispersion term, so can put a state that dispersion binds, as it does a large adsorbed molecule, far too high. The methods' agreement is therefore also counted without it. A value “on a cluster” is a hybrid's on the slab, corrected to the named method on a cluster that is cut from it, and so isn't independent of that hybrid's."}], "members": [{"member": "B₂H₆(g) → BH₃* + BH₃(g)", "note": "The path rises with no saddle."}, {"member": "Ge₂H₆(g) → GeH₃* + GeH₃*", "note": "No path was found."}, {"member": "SiHCl₃(g) → SiHCl₂* + Cl*", "note": "Its own record lists a doubt. One of its states has partly filled levels, and so no true spin state. Its reaction energy is for the product in which SiHCl₂ goes to the B atom and Cl to the Ge atom, and its other values are for a path on which SiHCl₂ goes to the Ge atom and Cl to the B atom.", "r²SCAN+rVV10": 0.46, "HSE06-D3(BJ)": 0.43, "rev-vdW-DF2": 0.38, "RPBE": 0.4, "ωB97M-V on a cluster": 0.62}, {"member": "SiH₂Cl₂(g) → SiH₂Cl* + Cl*", "note": "Its own record lists a doubt. One of its states has partly filled levels, and so no true spin state. Its reaction energy is for the product in which SiH₂Cl goes to the B atom and Cl to the Ge atom, and its other values are for a path on which SiH₂Cl goes to the Ge atom and Cl to the B atom.", "r²SCAN+rVV10": 0.46, "HSE06-D3(BJ)": 0.46, "rev-vdW-DF2": 0.38, "RPBE": 0.29, "ωB97M-V on a cluster": 0.65}, {"member": "Si₂H₆(g) → SiH₃* + SiH₃*", "note": "No path was found."}], "agreement": {"margin": 0.03, "all methods but RPBE and ωB97M-V on a cluster": {"on_each_member's_sign": {"agree": 2, "disagree": 0}, "on_each_pair's_order": {"agree": 0, "disagree": 0, "too_close_to_tell": 1}}, "all methods": {"on_each_member's_sign": {"agree": 2, "disagree": 0}, "on_each_pair's_order": {"agree": 0, "disagree": 0, "too_close_to_tell": 1}}, "HSE06-D3(BJ) against r²SCAN+rVV10": {"on_each_member's_sign": {"agree": 2, "disagree": 0}, "on_each_pair's_order": {"agree": 0, "disagree": 0, "too_close_to_tell": 1}, "mean_difference": -0.015, "mean_absolute_difference_as_percent_of_the_mean_size": 3.3, "mean_absolute_difference_in_changes_between_members_as_percent_of_their_mean_size": null}, "rev-vdW-DF2 against r²SCAN+rVV10": {"on_each_member's_sign": {"agree": 2, "disagree": 0}, "on_each_pair's_order": {"agree": 0, "disagree": 0, "too_close_to_tell": 1}, "mean_difference": -0.08, "mean_absolute_difference_as_percent_of_the_mean_size": 17.4, "mean_absolute_difference_in_changes_between_members_as_percent_of_their_mean_size": null}, "RPBE against r²SCAN+rVV10": {"on_each_member's_sign": {"agree": 2, "disagree": 0}, "on_each_pair's_order": {"agree": 0, "disagree": 0, "too_close_to_tell": 1}, "mean_difference": -0.115, "mean_absolute_difference_as_percent_of_the_mean_size": 25.0, "mean_absolute_difference_in_changes_between_members_as_percent_of_their_mean_size": null}, "ωB97M-V on a cluster against r²SCAN+rVV10": {"on_each_member's_sign": {"agree": 2, "disagree": 0}, "on_each_pair's_order": {"agree": 0, "disagree": 0, "too_close_to_tell": 1}, "mean_difference": 0.175, "mean_absolute_difference_as_percent_of_the_mean_size": 38.0, "mean_absolute_difference_in_changes_between_members_as_percent_of_their_mean_size": null}}}, {"quantity": "the largest rise on the whole way from the reactants to the products, any desorption included, in eV", "methods_and_checks": [{"for": ["B₂H₆(g) → BH₃* + BH₃(g)", "Ge₂H₆(g) → GeH₃* + GeH₃*", "Si₂H₆(g) → SiH₃* + SiH₃*"], "about": "Plane-wave PAW DFT on slabs in the DFT code, with no zero-point terms. A learned potential proposed the structures, r²SCAN+rVV10 converged them, and any other method is a single point on those. This sort of step missed our check against measurements. Against 3 measured activation energies of hydrides' and HCl's sticking on Si(001) and Ge(001), with zero-point terms added and the lowest of our mechanisms for each, r²SCAN+rVV10 was off by 0.33 eV on average (98% of their mean size), and too low in each. On the same structures the error was 0.26 eV (77%) in HSE06-D3(BJ), 0.21 eV (62%) in rev-vdW-DF2, 0.19 eV (57%) in RPBE. An apparent activation energy of sticking is only a rough measure of the saddle's energy from the gas. RPBE has no dispersion term, so can put a state that dispersion binds, as it does a large adsorbed molecule, far too high. The methods' agreement is therefore also counted without it."}, {"for": ["SiHCl₃(g) → SiHCl₂* + Cl*", "SiH₂Cl₂(g) → SiH₂Cl* + Cl*"], "about": "Plane-wave PAW DFT on slabs in the DFT code, with no zero-point terms. A learned potential proposed the structures, r²SCAN+rVV10 converged them, and any other method is a single point on those. This sort of step missed our check against measurements. Against 3 measured activation energies of hydrides' and HCl's sticking on Si(001) and Ge(001), with zero-point terms added and the lowest of our mechanisms for each, r²SCAN+rVV10 was off by 0.33 eV on average (98% of their mean size), and too low in each. On the same structures the error was 0.26 eV (77%) in HSE06-D3(BJ), 0.21 eV (62%) in rev-vdW-DF2, 0.19 eV (57%) in RPBE. An apparent activation energy of sticking is only a rough measure of the saddle's energy from the gas. RPBE has no dispersion term, so can put a state that dispersion binds, as it does a large adsorbed molecule, far too high. The methods' agreement is therefore also counted without it. A value “on a cluster” is a hybrid's on the slab, corrected to the named method on a cluster that is cut from it, and so isn't independent of that hybrid's."}], "members": [{"member": "B₂H₆(g) → BH₃* + BH₃(g)", "note": "No saddle was found. Its own record lists a doubt. Its path starts with one bond already parted, for which no saddle was located.", "r²SCAN+rVV10": 0.61, "HSE06-D3(BJ)": 0.66, "rev-vdW-DF2": 0.58, "RPBE": 0.33}, {"member": "Ge₂H₆(g) → GeH₃* + GeH₃*", "note": "No path was found."}, {"member": "SiHCl₃(g) → SiHCl₂* + Cl*", "note": "Its own record lists a doubt. One of its states has partly filled levels, and so no true spin state. Its reaction energy is for the product in which SiHCl₂ goes to the B atom and Cl to the Ge atom, and its other values are for a path on which SiHCl₂ goes to the Ge atom and Cl to the B atom.", "r²SCAN+rVV10": 0.46, "HSE06-D3(BJ)": 0.43, "rev-vdW-DF2": 0.38, "RPBE": 0.74, "ωB97M-V on a cluster": 0.62}, {"member": "SiH₂Cl₂(g) → SiH₂Cl* + Cl*", "note": "Its own record lists a doubt. One of its states has partly filled levels, and so no true spin state. Its reaction energy is for the product in which SiH₂Cl goes to the B atom and Cl to the Ge atom, and its other values are for a path on which SiH₂Cl goes to the Ge atom and Cl to the B atom.", "r²SCAN+rVV10": 0.46, "HSE06-D3(BJ)": 0.46, "rev-vdW-DF2": 0.38, "RPBE": 0.65, "ωB97M-V on a cluster": 0.65}, {"member": "Si₂H₆(g) → SiH₃* + SiH₃*", "note": "No path was found."}], "agreement": {"margin": 0.03, "all methods but RPBE and ωB97M-V on a cluster": {"on_each_member's_sign": {"agree": 3, "disagree": 0}, "on_each_pair's_order": {"agree": 2, "disagree": 0, "too_close_to_tell": 1}}, "all methods": {"on_each_member's_sign": {"agree": 3, "disagree": 0}, "on_each_pair's_order": {"agree": 0, "disagree": 2, "too_close_to_tell": 1}}, "HSE06-D3(BJ) against r²SCAN+rVV10": {"on_each_member's_sign": {"agree": 3, "disagree": 0}, "on_each_pair's_order": {"agree": 2, "disagree": 0, "too_close_to_tell": 1}, "mean_difference": 0.00667, "mean_absolute_difference_as_percent_of_the_mean_size": 5.2, "mean_absolute_difference_in_changes_between_members_as_percent_of_their_mean_size": 53.3}, "rev-vdW-DF2 against r²SCAN+rVV10": {"on_each_member's_sign": {"agree": 3, "disagree": 0}, "on_each_pair's_order": {"agree": 2, "disagree": 0, "too_close_to_tell": 1}, "mean_difference": -0.0633, "mean_absolute_difference_as_percent_of_the_mean_size": 12.4, "mean_absolute_difference_in_changes_between_members_as_percent_of_their_mean_size": 33.3}, "RPBE against r²SCAN+rVV10": {"on_each_member's_sign": {"agree": 3, "disagree": 0}, "on_each_pair's_order": {"agree": 0, "disagree": 2, "too_close_to_tell": 1}, "mean_difference": 0.0633, "mean_absolute_difference_as_percent_of_the_mean_size": 49.0, "mean_absolute_difference_in_changes_between_members_as_percent_of_their_mean_size": 373.3}, "ωB97M-V on a cluster against r²SCAN+rVV10": {"on_each_member's_sign": {"agree": 2, "disagree": 0}, "on_each_pair's_order": {"agree": 0, "disagree": 0, "too_close_to_tell": 1}, "mean_difference": 0.175, "mean_absolute_difference_as_percent_of_the_mean_size": 38.0, "mean_absolute_difference_in_changes_between_members_as_percent_of_their_mean_size": null}}}, {"quantity": "the saddle's energy from the gas, in eV", "methods_and_checks": [{"for": ["B₂H₆(g) → BH₃* + BH₃(g)", "Ge₂H₆(g) → GeH₃* + GeH₃*", "Si₂H₆(g) → SiH₃* + SiH₃*"], "about": "Plane-wave PAW DFT on slabs in the DFT code, with no zero-point terms. A learned potential proposed the structures, r²SCAN+rVV10 converged them, and any other method is a single point on those. This sort of step missed our check against measurements. Against 3 measured activation energies of hydrides' and HCl's sticking on Si(001) and Ge(001), with zero-point terms added and the lowest of our mechanisms for each, r²SCAN+rVV10 was off by 0.33 eV on average (98% of their mean size), and too low in each. On the same structures the error was 0.26 eV (77%) in HSE06-D3(BJ), 0.21 eV (62%) in rev-vdW-DF2, 0.19 eV (57%) in RPBE. An apparent activation energy of sticking is only a rough measure of the saddle's energy from the gas. RPBE has no dispersion term, so can put a state that dispersion binds, as it does a large adsorbed molecule, far too high. The methods' agreement is therefore also counted without it."}, {"for": ["SiHCl₃(g) → SiHCl₂* + Cl*", "SiH₂Cl₂(g) → SiH₂Cl* + Cl*"], "about": "Plane-wave PAW DFT on slabs in the DFT code, with no zero-point terms. A learned potential proposed the structures, r²SCAN+rVV10 converged them, and any other method is a single point on those. This sort of step missed our check against measurements. Against 3 measured activation energies of hydrides' and HCl's sticking on Si(001) and Ge(001), with zero-point terms added and the lowest of our mechanisms for each, r²SCAN+rVV10 was off by 0.33 eV on average (98% of their mean size), and too low in each. On the same structures the error was 0.26 eV (77%) in HSE06-D3(BJ), 0.21 eV (62%) in rev-vdW-DF2, 0.19 eV (57%) in RPBE. An apparent activation energy of sticking is only a rough measure of the saddle's energy from the gas. RPBE has no dispersion term, so can put a state that dispersion binds, as it does a large adsorbed molecule, far too high. The methods' agreement is therefore also counted without it. A value “on a cluster” is a hybrid's on the slab, corrected to the named method on a cluster that is cut from it, and so isn't independent of that hybrid's."}], "members": [{"member": "B₂H₆(g) → BH₃* + BH₃(g)", "note": "The path rises with no saddle."}, {"member": "Ge₂H₆(g) → GeH₃* + GeH₃*", "note": "No path was found."}, {"member": "SiHCl₃(g) → SiHCl₂* + Cl*", "note": "Its own record lists a doubt. One of its states has partly filled levels, and so no true spin state. Its reaction energy is for the product in which SiHCl₂ goes to the B atom and Cl to the Ge atom, and its other values are for a path on which SiHCl₂ goes to the Ge atom and Cl to the B atom.", "r²SCAN+rVV10": 0.08, "HSE06-D3(BJ)": -0.13, "rev-vdW-DF2": 0.03, "RPBE": 0.74, "ωB97M-V on a cluster": 0.1}, {"member": "SiH₂Cl₂(g) → SiH₂Cl* + Cl*", "note": "Its own record lists a doubt. One of its states has partly filled levels, and so no true spin state. Its reaction energy is for the product in which SiH₂Cl goes to the B atom and Cl to the Ge atom, and its other values are for a path on which SiH₂Cl goes to the Ge atom and Cl to the B atom.", "r²SCAN+rVV10": 0.09, "HSE06-D3(BJ)": -0.08, "rev-vdW-DF2": 0.04, "RPBE": 0.65, "ωB97M-V on a cluster": 0.15}, {"member": "Si₂H₆(g) → SiH₃* + SiH₃*", "note": "No path was found."}], "agreement": {"margin": 0.03, "all methods but RPBE and ωB97M-V on a cluster": {"on_each_member's_sign": {"agree": 0, "disagree": 2}, "on_each_pair's_order": {"agree": 0, "disagree": 0, "too_close_to_tell": 1}}, "all methods": {"on_each_member's_sign": {"agree": 0, "disagree": 2}, "on_each_pair's_order": {"agree": 0, "disagree": 1}}, "HSE06-D3(BJ) against r²SCAN+rVV10": {"on_each_member's_sign": {"agree": 0, "disagree": 2}, "on_each_pair's_order": {"agree": 0, "disagree": 0, "too_close_to_tell": 1}, "mean_difference": -0.19, "mean_absolute_difference_as_percent_of_the_mean_size": 223.5, "mean_absolute_difference_in_changes_between_members_as_percent_of_their_mean_size": null}, "rev-vdW-DF2 against r²SCAN+rVV10": {"on_each_member's_sign": {"agree": 1, "disagree": 0, "too_close_to_tell": 1}, "on_each_pair's_order": {"agree": 0, "disagree": 0, "too_close_to_tell": 1}, "mean_difference": -0.05, "mean_absolute_difference_as_percent_of_the_mean_size": 58.8, "mean_absolute_difference_in_changes_between_members_as_percent_of_their_mean_size": null}, "RPBE against r²SCAN+rVV10": {"on_each_member's_sign": {"agree": 2, "disagree": 0}, "on_each_pair's_order": {"agree": 0, "disagree": 0, "too_close_to_tell": 1}, "mean_difference": 0.61, "mean_absolute_difference_as_percent_of_the_mean_size": 717.6, "mean_absolute_difference_in_changes_between_members_as_percent_of_their_mean_size": null}, "ωB97M-V on a cluster against r²SCAN+rVV10": {"on_each_member's_sign": {"agree": 2, "disagree": 0}, "on_each_pair's_order": {"agree": 0, "disagree": 0, "too_close_to_tell": 1}, "mean_difference": 0.04, "mean_absolute_difference_as_percent_of_the_mean_size": 47.1, "mean_absolute_difference_in_changes_between_members_as_percent_of_their_mean_size": null}}}, {"quantity": "the reaction energy, in eV", "methods_and_checks": [{"for": ["B₂H₆(g) → BH₃* + BH₃(g)", "Ge₂H₆(g) → GeH₃* + GeH₃*", "Si₂H₆(g) → SiH₃* + SiH₃*"], "about": "Plane-wave PAW DFT on slabs in the DFT code, with no zero-point terms. A learned potential proposed the structures, r²SCAN+rVV10 converged them, and any other method is a single point on those. This sort of step missed our check against measurements. Against 3 measured activation energies of hydrides' and HCl's sticking on Si(001) and Ge(001), with zero-point terms added and the lowest of our mechanisms for each, r²SCAN+rVV10 was off by 0.33 eV on average (98% of their mean size), and too low in each. On the same structures the error was 0.26 eV (77%) in HSE06-D3(BJ), 0.21 eV (62%) in rev-vdW-DF2, 0.19 eV (57%) in RPBE. An apparent activation energy of sticking is only a rough measure of the saddle's energy from the gas. RPBE has no dispersion term, so can put a state that dispersion binds, as it does a large adsorbed molecule, far too high. The methods' agreement is therefore also counted without it."}, {"for": ["SiHCl₃(g) → SiHCl₂* + Cl*", "SiH₂Cl₂(g) → SiH₂Cl* + Cl*"], "about": "Plane-wave PAW DFT on slabs in the DFT code, with no zero-point terms. A learned potential proposed the structures, r²SCAN+rVV10 converged them, and any other method is a single point on those. This sort of step missed our check against measurements. Against 3 measured activation energies of hydrides' and HCl's sticking on Si(001) and Ge(001), with zero-point terms added and the lowest of our mechanisms for each, r²SCAN+rVV10 was off by 0.33 eV on average (98% of their mean size), and too low in each. On the same structures the error was 0.26 eV (77%) in HSE06-D3(BJ), 0.21 eV (62%) in rev-vdW-DF2, 0.19 eV (57%) in RPBE. An apparent activation energy of sticking is only a rough measure of the saddle's energy from the gas. RPBE has no dispersion term, so can put a state that dispersion binds, as it does a large adsorbed molecule, far too high. The methods' agreement is therefore also counted without it. A value “on a cluster” is a hybrid's on the slab, corrected to the named method on a cluster that is cut from it, and so isn't independent of that hybrid's."}], "members": [{"member": "B₂H₆(g) → BH₃* + BH₃(g)", "note": "Its own record lists a doubt.", "r²SCAN+rVV10": 0.07, "HSE06-D3(BJ)": 0.03, "rev-vdW-DF2": 0.1, "RPBE": 0.31}, {"member": "Ge₂H₆(g) → GeH₃* + GeH₃*", "note": "Other bonds changed too, so its value isn't this step's."}, {"member": "SiHCl₃(g) → SiHCl₂* + Cl*", "note": "Its own record lists a doubt. One of its states has partly filled levels, and so no true spin state. Its reaction energy is for the product in which SiHCl₂ goes to the B atom and Cl to the Ge atom, and its other values are for a path on which SiHCl₂ goes to the Ge atom and Cl to the B atom. The program warned of one of its states in HSE06-D3(BJ).", "r²SCAN+rVV10": -1.58, "HSE06-D3(BJ)": -1.76, "rev-vdW-DF2": -1.59, "RPBE": -0.69}, {"member": "SiH₂Cl₂(g) → SiH₂Cl* + Cl*", "note": "Its own record lists a doubt. One of its states has partly filled levels, and so no true spin state. Its reaction energy is for the product in which SiH₂Cl goes to the B atom and Cl to the Ge atom, and its other values are for a path on which SiH₂Cl goes to the Ge atom and Cl to the B atom. The program warned of one of its states in HSE06-D3(BJ).", "r²SCAN+rVV10": -1.46, "HSE06-D3(BJ)": -1.59, "rev-vdW-DF2": -1.5, "RPBE": -0.72}, {"member": "Si₂H₆(g) → SiH₃* + SiH₃*", "note": "Its own record lists a doubt. One of its states has partly filled levels, and so no true spin state. The program warned of one of its states in HSE06-D3(BJ).", "r²SCAN+rVV10": -1.75, "HSE06-D3(BJ)": -1.89, "rev-vdW-DF2": -1.78, "RPBE": -1.08}], "agreement": {"margin": 0.03, "all methods but RPBE": {"on_each_member's_sign": {"agree": 3, "disagree": 0, "too_close_to_tell": 1}, "on_each_pair's_order": {"agree": 6, "disagree": 0}}, "all methods": {"on_each_member's_sign": {"agree": 3, "disagree": 0, "too_close_to_tell": 1}, "on_each_pair's_order": {"agree": 5, "disagree": 0, "too_close_to_tell": 1}}, "HSE06-D3(BJ) against r²SCAN+rVV10": {"on_each_member's_sign": {"agree": 3, "disagree": 0, "too_close_to_tell": 1}, "on_each_pair's_order": {"agree": 6, "disagree": 0}, "mean_difference": -0.122, "mean_absolute_difference_as_percent_of_the_mean_size": 10.1, "mean_absolute_difference_in_changes_between_members_as_percent_of_their_mean_size": 7.7}, "rev-vdW-DF2 against r²SCAN+rVV10": {"on_each_member's_sign": {"agree": 4, "disagree": 0}, "on_each_pair's_order": {"agree": 6, "disagree": 0}, "mean_difference": -0.0125, "mean_absolute_difference_as_percent_of_the_mean_size": 2.3, "mean_absolute_difference_in_changes_between_members_as_percent_of_their_mean_size": 4.1}, "RPBE against r²SCAN+rVV10": {"on_each_member's_sign": {"agree": 4, "disagree": 0}, "on_each_pair's_order": {"agree": 5, "disagree": 0, "too_close_to_tell": 1}, "mean_difference": 0.635, "mean_absolute_difference_as_percent_of_the_mean_size": 52.3, "mean_absolute_difference_in_changes_between_members_as_percent_of_their_mean_size": 36.2}}}, {"quantity": "the adsorption energy, in eV", "methods_and_checks": ["Plane-wave PAW DFT on slabs in the DFT code, with no zero-point terms. A learned potential proposed the structures, r²SCAN+rVV10 converged them, and any other method is a single point on those. This sort of step missed our check against measurements. Against 3 measured activation energies of hydrides' and HCl's sticking on Si(001) and Ge(001), with zero-point terms added and the lowest of our mechanisms for each, r²SCAN+rVV10 was off by 0.33 eV on average (98% of their mean size), and too low in each. On the same structures the error was 0.26 eV (77%) in HSE06-D3(BJ), 0.21 eV (62%) in rev-vdW-DF2, 0.19 eV (57%) in RPBE. An apparent activation energy of sticking is only a rough measure of the saddle's energy from the gas. RPBE has no dispersion term, so can put a state that dispersion binds, as it does a large adsorbed molecule, far too high. The methods' agreement is therefore also counted without it. A value “on a cluster” is a hybrid's on the slab, corrected to the named method on a cluster that is cut from it, and so isn't independent of that hybrid's."], "members": [{"member": "SiHCl₃(g) → SiHCl₂* + Cl*", "note": "Its own record lists a doubt. One of its states has partly filled levels, and so no true spin state. Its reaction energy is for the product in which SiHCl₂ goes to the B atom and Cl to the Ge atom, and its other values are for a path on which SiHCl₂ goes to the Ge atom and Cl to the B atom.", "r²SCAN+rVV10": -0.38, "HSE06-D3(BJ)": -0.56, "rev-vdW-DF2": -0.35, "RPBE": 0.34, "ωB97M-V on a cluster": -0.52}, {"member": "SiH₂Cl₂(g) → SiH₂Cl* + Cl*", "note": "Its own record lists a doubt. One of its states has partly filled levels, and so no true spin state. Its reaction energy is for the product in which SiH₂Cl goes to the B atom and Cl to the Ge atom, and its other values are for a path on which SiH₂Cl goes to the Ge atom and Cl to the B atom.", "r²SCAN+rVV10": -0.38, "HSE06-D3(BJ)": -0.54, "rev-vdW-DF2": -0.34, "RPBE": 0.36, "ωB97M-V on a cluster": -0.5}], "agreement": {"margin": 0.03, "all methods but RPBE and ωB97M-V on a cluster": {"on_each_member's_sign": {"agree": 2, "disagree": 0}, "on_each_pair's_order": {"agree": 0, "disagree": 0, "too_close_to_tell": 1}}, "all methods": {"on_each_member's_sign": {"agree": 0, "disagree": 2}, "on_each_pair's_order": {"agree": 0, "disagree": 0, "too_close_to_tell": 1}}, "HSE06-D3(BJ) against r²SCAN+rVV10": {"on_each_member's_sign": {"agree": 2, "disagree": 0}, "on_each_pair's_order": {"agree": 0, "disagree": 0, "too_close_to_tell": 1}, "mean_difference": -0.17, "mean_absolute_difference_as_percent_of_the_mean_size": 44.7, "mean_absolute_difference_in_changes_between_members_as_percent_of_their_mean_size": null}, "rev-vdW-DF2 against r²SCAN+rVV10": {"on_each_member's_sign": {"agree": 2, "disagree": 0}, "on_each_pair's_order": {"agree": 0, "disagree": 0, "too_close_to_tell": 1}, "mean_difference": 0.035, "mean_absolute_difference_as_percent_of_the_mean_size": 9.2, "mean_absolute_difference_in_changes_between_members_as_percent_of_their_mean_size": null}, "RPBE against r²SCAN+rVV10": {"on_each_member's_sign": {"agree": 0, "disagree": 2}, "on_each_pair's_order": {"agree": 0, "disagree": 0, "too_close_to_tell": 1}, "mean_difference": 0.73, "mean_absolute_difference_as_percent_of_the_mean_size": 192.1, "mean_absolute_difference_in_changes_between_members_as_percent_of_their_mean_size": null}, "ωB97M-V on a cluster against r²SCAN+rVV10": {"on_each_member's_sign": {"agree": 2, "disagree": 0}, "on_each_pair's_order": {"agree": 0, "disagree": 0, "too_close_to_tell": 1}, "mean_difference": -0.13, "mean_absolute_difference_as_percent_of_the_mean_size": 34.2, "mean_absolute_difference_in_changes_between_members_as_percent_of_their_mean_size": null}}}]}